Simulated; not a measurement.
{"formula": "Ti5AuGa4", "space_group": "P4/mmm", "property": "Bader charges", "method": {"name": "r²SCAN, with Bader's analysis of the density", "program": "our DFT code", "known_error": "In our tests on over 100 crystals, our DFT code's and VASP's mean charges of an element differed by 0.01 e in the median, and by about 0.3 e at most, in perchlorates, where our DFT code's match a calculation with all the electrons."}, "notes": ["Sites are numbered by element in the order of the structure's list, and are given only where an element's atoms differ by 0.05 e or more.", "A Bader charge is not an oxidation state: in a salt it's usually smaller, and in an alloy it also counts how the atoms share the space.", "Our own script averages the atoms' charges, and gives any maximum of the density on a bond between two like atoms of a non-metal or metalloid to those atoms.", "Electrons between the atoms, as in an electride, count as an atom's unless the density has a maximum there.", "The values leave out spin–orbit coupling.", "The remaining notes are on the crystal's structure and ground state.", "r²SCAN can give a metal moments that are too large, or that the real one lacks, and can choose the wrong order."], "caution": "The crystal's structure or ground state is in some doubt; see the notes after the results.", "structure": {"cell": {"a": 2.82, "c": 19.763}, "sites": [["Ti", "1a", 0, 0, 0], ["Ti", "2g", 0, 0, 0.1991], ["Ti", "2g", 0, 0, 0.3957], ["Au", "1d", 0.5, 0.5, 0.5], ["Ga", "2h", 0.5, 0.5, 0.0995], ["Ga", "2h", 0.5, 0.5, 0.2979]], "relaxed_in": "r²SCAN", "starting_structure": "a calculated one from the Alexandria database"}, "values": {"mean_charges_e": {"Ti": 1.02, "Au": -1.2, "Ga": -0.98}, "charges_of_unlike_sites_e": {"Ti1": 0.96, "Ti2": 0.95, "Ti3": 1.12}, "mean_basin_volumes_Å3": {"Ti": 11.8, "Au": 21.6, "Ga": 19.2}}, "ground_state": {"method": "r²SCAN", "program": "our DFT code", "energy_above_hull_meV_per_atom": 12, "magnetic_order": "antiferromagnetic"}, "notes_on_the_results": {"notes": ["The remaining notes are on the crystal's structure and ground state.", "In its magnetic order, a distortion shifts atoms by up to 0.01 Å, which is averaged out in the structure that is given."]}, "run_times": {"this_property": ["Our DFT code, r²SCAN single point with Bader charges (40 atoms, 200 k-points, spin-polarised): 5.8 min on 16 vCPUs (AMD EPYC)."]}}